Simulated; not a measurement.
{"formula": "TlHgGaF6", "space_group": "P312", "property": "point defect", "of": {"defect": "interstitial H"}, "method": {"name": "r²SCAN supercell at one k-point, searched from several starting structures in PBEsol, corrected for its size, and set against HSE06's band edges", "program": "VASP 6.6.1, with our DFT code for the band edges and the permittivity, and pydefect 0.10.1 for the correction"}, "notes": ["Charges from +1 to −1 were calculated, in a supercell of 54 atoms whose images lie 9.9 Å apart. There, at one mean-value k-point, away from Γ, VASP relaxed eleven defect structures with PBEsol, and then, with r²SCAN, the best at each charge that the defect held. A relaxation stops, often at its first step in the second functional, once it is predicted to gain under 4 meV more in the first or 8 meV in the second, and that gain is counted. One that runs out of steps may have up to 50 meV left. The size correction (after Kumagai and Oba) uses a static permittivity of 8.3 to 15.1 by axis.", "The band edges are HSE06's, by our DFT code, 3.9 eV apart. Aligned by the mean electrostatic potential, HSE06's valence-band top lies 0.43 eV below r²SCAN's, and its conduction-band bottom 0.48 eV above r²SCAN's, whose gap is 2.99 eV with the supercell's settings. These values leave out spin–orbit coupling, which narrows the ground state's gap by 0.03 eV. Unless it is said below, a deep level stays put while those edges move, so its depth changes by that edge's shift.", "Only its likeliest places were calculated, so a lower one may have been missed. Only the nearest neighbours are listed, so longer bonds may be left out.", "The remaining notes are on the crystal's structure and ground state.", "Without spin–orbit coupling, the gap in r²SCAN of a halide of Tl or Pb is typically about 10% too narrow."], "caution": "Some of these results are doubtful; see the notes after them.", "values": {"stable_charges": null, "transition_levels": null, "formation_energy_with_fermi_level_at_valence_band_top_eV": null, "formation_energy_with_fermi_level_in_mid_gap_eV": null}, "structure": {"cell": {"a": 5.726, "c": 5.65}, "sites": [["Tl", "1a", 0, 0, 0], ["Hg", "1d", "1/3", "2/3", 0.5], ["Ga", "1f", "2/3", "1/3", 0.5], ["F", "6l", 0.4016, 0.0525, 0.6914]], "relaxed_in": "r²SCAN", "starting_structure": "a calculated one from the Alexandria database"}, "ground_state": {"method": "r²SCAN", "program": "our DFT code", "energy_above_hull_meV_per_atom": 36, "magnetic_order": "none"}, "notes_on_the_results": {"notes": ["The defect's levels aren't settled, since at a charge of 0 and −1 the whole cell rearranged. Started from the same rearrangement, the perfect supercell gains nothing that matters in PBEsol, so the rearrangement is the defect's own, and reaches too far for this cell.", "The study goes on without counting those runs of the defect, so none of the numbers below is settled. As the Fermi level rises through the gap, the defect's charge goes from +1 to −1. (+1/−1) lies 2.63 eV above the valence-band top and 1.26 eV below the conduction-band bottom. It takes more than one electron at once (negative U), and there the charge 0 lies 0.31 eV higher. A missing state could only deepen the donor level.", "At a charge of +1, it has 2 F at 1.10 to 1.21 Å, and 3 F atoms have moved 0.6 to 0.8 Å towards it. At a charge of −1, it has 1 Hg at 1.59 Å, and 3 F atoms have moved 1.1 to 1.5 Å off their sites.", "Formation energy, not settled: 0.73 eV with the Fermi level in mid-gap (−1.22 eV at the valence-band top and 0.16 eV at the conduction-band bottom), under the conditions of growth that favour the defect most, with a chemical potential, counted from the element at 0 K, of −1.19 eV for H, in equilibrium with solid HgF₂ from the Materials Project, solid TlGaF₄ (structure by analogy), solid GaF₃ from the Materials Project, solid HgF from the Materials Project and solid TlH₃F₄ (structure by analogy). Steam and other gaseous compounds are counted only as solids at 0 K, so in a crystal that hydrogen reduces easily the true energy is higher. Where the energy is below zero, the defect would form until it had moved the Fermi level. These energies put the crystal 36 meV per atom above its competing phases of other formulas, so it is taken as level with them, which narrows the chemical potentials' range or fixes them. From H₂ gas at 1000 K and 1 bar, whatever else that would form, H⁺ costs −1.70 eV with the Fermi level at the valence-band top.", "At a charge of −1 the defect can capture a hole from the valence-band top, which frees 2.32 eV. Its luminescence isn't settled, since its levels aren't, so these numbers are only for information. The atoms then rearrange, by 27.4 amu^½ Å in mass-weighted distance, and give 2.23 eV to phonons, so the emission peaks at 0.09 eV. Of that relaxation, 0.40 eV is the correction for the cell's size, mostly for the ions' polarisation beyond it. The motion and its forces are only those within the cell. An atom moves by 1.5 Å or more, so that distance is too long if a like site lies nearer. By the forces that set off that motion, the phonons' mean energy is 9 meV, and so the Huang–Rhys factor is 256. That makes the band 0.33 eV wide at half its height in the cold, and 0.80 eV at 300 K. The two states' parabolas cross 0.00 eV up, which is the classical barrier to capture without light. Any error in HSE06's gap passes into these energies. This capture is at the level (0/−1), 2.32 eV above the valence-band top and 1.57 eV below the conduction-band bottom. That isn't among the levels above, since the state at a charge of 0 misses being stable by 0.31 eV where it comes nearest. In that state, with one unpaired electron and 62% of the atoms' spin on one Hg, it has 2 F at 1.11 to 1.17 Å, and 5 F atoms have moved 0.6 to 0.8 Å off their sites.", "At a charge of 0 and −1 at least one starting structure didn't settle, or rearranged the whole cell, and is left out.", "These further numbers aren't settled. States at a charge of 0 and −1 aren't counted, since the whole cell rearranged. If they are counted, then by r²SCAN's own states, at +1, 0 and −1, (+1/−1) lies 1.44 eV below the conduction-band bottom, and the uncounted state at a charge of 0 misses being stable by 0.34 eV."], "on_the_method": {"known_error": "This sort of defect wasn't checked systematically, but donors' levels deeper than 0.1 eV were 0.4 eV from measured ones on average, and anion vacancies' 0.6 eV; formation energies were 0.5 eV off for Schottky and Frenkel pairs, nearly all in halides, and a like calculation of neutral oxygen vacancies was 0.8 eV off."}}, "run_times": {"this_property": ["Our DFT code, r²SCAN single point (9 atoms, 7×7×7 k-mesh): 8 s on 4 vCPUs (AMD EPYC).", "Our DFT code, HSE06 single point with band energies (9 atoms, 4×4×4 k-mesh, bands at 1 k-point): 15 s on 16 vCPUs (AMD EPYC).", "Our DFT code, r²SCAN single point with band energies (9 atoms, 5×5×5 k-mesh, bands at 4 k-points): 5 s on 4 vCPUs (AMD EPYC).", "Our DFT code, r²SCAN DFPT Γ-point phonons, permittivity and Born charges with their ground state (9 atoms, 4×4×4 k-mesh, further k-points of its own for the field's response): 11 s on 16 vCPUs (AMD EPYC).", "pydefect, finite-size charge corrections, 13 runs: 2 to 3 s each on 4 vCPUs (AMD EPYC), summing to 28 s.", "Its runs, timed or not, include those on the perfect crystal, and any on an element, but not those behind its hull of competing phases."]}}